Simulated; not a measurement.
{"formula": "BiCu3Se4", "space_group": "I-42m", "property": "band gap", "method": {"name": "HSE06, without phonons or spin–orbit coupling", "program": "dft", "known_error": "In our tests HSE06 closed several narrow gaps, of up to 0.3 eV, and an optical one of 0.75 eV. A zero can also be false where the real crystal has a lower symmetry."}, "notes": ["The calculation keeps the crystal's symmetry, so it could miss a gap that needs orbitals or charges to order, or atoms to pair."], "values": {"band_gap_eV": 0.0, "band_gap_with_spin_orbit_eV": null}, "structure": {"cell": {"a": 5.735, "c": 11.369}, "sites": [["Bi", "2a", 0, 0, 0], ["Cu", "2b", 0, 0, 0.5], ["Cu", "4d", 0, 0.5, 0.25], ["Se", "8i", 0.2219, 0.2219, 0.3616]], "relaxed_in": "r²SCAN", "starting_structure": "a calculated one from the Alexandria database"}, "ground_state": {"method": "r²SCAN", "program": "dft", "energy_above_hull_meV_per_atom": 38, "band_gap_eV": 0.0, "band_gap_with_spin_orbit_eV": 0.0, "magnetic_order": "none"}, "notes_on_the_results": {"notes": ["HSE06 with spin–orbit coupling wasn't run, since so plain a metal would have no gap with it either.", "The remaining notes are on the crystal's structure and ground state.", "An estimate puts this formula's other structure higher. It rests on a stored DFT result in the DFT code's r²SCAN+rVV10, shifted by a fit to the scale of the DFT code's r²SCAN. Only the shift depends on a structure that a learned potential relaxed."]}, "run_times": {"this_property": ["HSE06 single point with band energies (8 atoms, 75 k-points, bands at 5 k-points): 78 s on 16 vCPUs (AMD EPYC).", "HSE06 single point (8 atoms, 75 k-points): 37 s on 16 vCPUs (AMD EPYC).", "Together these used 31 vCPU-minutes."]}}